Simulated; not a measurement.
{"formula": "Ba2HfSnO6", "space_group": "Fm-3m", "property": "electric field gradients and quadrupole couplings", "method": {"name": "r²SCAN", "program": "dft", "known_error": "In our tests on 74 crystals, 83 quadrupole couplings of various elements lay typically 10% from the measured ones, and within 25% four times in five, though small ones can be far off."}, "notes": ["The gradients are for atoms at rest. Vzz is the tensor's principal value of largest size. A coupling is the size of eQVzz/h, for the isotope's tabulated quadrupole moment Q (Stone, IAEA, INDC(NDS)-0833, 2021).", "Spin–orbit coupling is left out, which can move the gradients at and beside Hf and Sn. In our tests it moved some heavy elements' by next to nothing, and Bi's in Bi₂Se₃ by over half.", "The remaining notes are on the crystal's structure and ground state.", "The gap in r²SCAN is typically 20 to 30% too narrow, by our tests."], "values": {"sites": {"Ba": {"Vzz_1e21_V_per_m2": 0.0}, "Hf": {"Vzz_1e21_V_per_m2": 0.0}, "Sn": {"Vzz_1e21_V_per_m2": 0.0}, "O": {"Vzz_1e21_V_per_m2": 5.25, "asymmetry": 0.0, "Vzz_axis": "along ⟨100⟩ (along its bonds to Hf and Sn)", "isotope": "17O", "quadrupole_coupling_size_MHz": 3.25, "highest_NQR_line_MHz": 0.975}}}, "structure": {"cell": {"a": 8.304}, "sites": [["Ba", "8c", 0.25, 0.25, 0.25], ["Hf", "4a", 0, 0, 0], ["Sn", "4b", 0.5, 0.5, 0.5], ["O", "24e", 0.2505, 0, 0]], "relaxed_in": "r²SCAN", "starting_structure": "a calculated one from the Alexandria database"}, "ground_state": {"method": "r²SCAN", "program": "dft", "energy_above_hull_meV_per_atom": 0, "magnetic_order": "none"}, "notes_on_the_results": {"notes": ["Among the atoms of O, Vzz lies along 3 different directions.", "By Löwdin's projections, O's p orbital along the axis of Vzz holds 1.59 electrons, and the two across it 1.72 each on average. These counts move charge from anions to cations, so they compare only between sites with like neighbours, and to about 0.03 electron. In our tests an imbalance of under 0.2 electron followed the gradient poorly."]}, "run_times": {"this_property": ["r²SCAN single point with electric field gradients (10 atoms, 7×7×7 k-mesh): 9 s on 4 vCPUs (AMD EPYC).", "r²SCAN single point (10 atoms, 7×7×7 k-mesh): 7 s on 4 vCPUs (AMD EPYC).", "Together these used 64 vCPU-seconds."]}}